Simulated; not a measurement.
{"formula": "Cs3In2Br9", "space_group": "P6_3/mmc", "property": "electronic permittivity and Born charges", "method": {"name": "HSE06 perturbation theory, with the ions held, on the structure from r²SCAN+rVV10", "program": "dft", "known_error": "In our tests of HSE06 on 19 crystals without moments, the electronic permittivity was typically 2% from the measured one, and at worst 35% too low."}, "notes": ["The indices and the reflectance, at normal incidence, hold well below the gap and above the vibrations, and the polarisability is by Clausius and Mossotti's relation. A single permittivity is a mean over directions, and the single index and the reflectance follow from the mean electronic permittivity. The principal indices are listed lowest first, and the birefringence is their spread.", "Tensors have x along a and y in the plane of a and b, and a Born tensor is that of the atom at its site's listed position, with a row for each direction of the field. An element's sites are numbered in the structure's order.", "The structure's stability wasn't tested in HSE06.", "The remaining notes are on the crystal's structure and ground state.", "The gap of a halide in r²SCAN+rVV10 is typically 25 to 35% too narrow, by our tests."], "caution": "Some of these results are doubtful; see the notes after them.", "values": {"electronic_permittivity": 3.24, "refractive_index": 1.8, "principal_refractive_indices": [1.794, 1.794, 1.812], "birefringence": 0.018, "reflectance_below_the_gap": 0.082, "electronic_polarisability_Å3_per_formula_unit": 49.6, "electronic_permittivity_tensor": [[3.22, 0, 0], [0, 3.22, 0], [0, 0, 3.28]], "born_charges_e": [{"site": "Cs1", "mean": 1.33, "tensor": [[1.39, 0, 0], [0, 1.39, 0], [0, 0, 1.2]]}, {"site": "Cs2", "mean": 1.38, "tensor": [[1.38, 0, 0], [0, 1.38, 0], [0, 0, 1.4]]}, {"site": "In", "mean": 2.97, "tensor": [[2.78, 0, 0], [0, 2.78, 0], [0, 0, 3.34]]}, {"site": "Br1", "mean": -1.21, "tensor": [[-0.77, 0, 0], [0, -1.39, 0], [0, 0, -1.48]]}, {"site": "Br2", "mean": -1.07, "tensor": [[-0.82, 0, 0], [0, -1.34, -0.29], [0, -0.27, -1.04]]}]}, "structure": {"cell": {"a": 7.658, "c": 19.155}, "sites": [["Cs", "2b", 0, 0, 0.25], ["Cs", "4f", "1/3", "2/3", 0.0768], ["In", "4f", "1/3", "2/3", 0.6528], ["Br", "6h", 0.5073, 0.0146, 0.25], ["Br", "12k", 0.1645, 0.329, 0.5853]], "relaxed_in": "r²SCAN+rVV10", "starting_structure": "a calculated one from the Materials Cloud three-dimensional crystals database, as copied in the data set Massive Atomic Diversity"}, "ground_state": {"method": "r²SCAN+rVV10", "program": "dft", "energy_above_hull_meV_per_atom": 0, "magnetic_order": "none"}, "notes_on_the_results": {"notes": ["Those differ slightly, which adds to the error of any difference between the runs, and can by itself fail a check.", "The field's k-mesh was a little too coarse. So HSE06's response is corrected by two thirds of the change that r²SCAN shows from that mesh to a converged one, since HSE06's electronic permittivity changed by about that share in our tests. Uncorrected, the mean electronic permittivity is 3.23."]}, "run_times": {"this_property": ["HSE06 single point (28 atoms, 9 k-points): 28 s on 16 vCPUs (AMD EPYC).", "HSE06 DFPT permittivity and Born charges with their ground state (28 atoms, 9 k-points): 15 min on 32 vCPUs (AMD EPYC).", "r²SCAN DFPT permittivity and Born charges with their ground state (28 atoms, 9 k-points): 1.9 min on 16 vCPUs (AMD EPYC).", "r²SCAN DFPT permittivity and Born charges with their ground state (28 atoms, 32 k-points, further k-points of its own for the field's response): 46 s on 16 vCPUs (AMD EPYC).", "Together these used 8.7 vCPU-hours."]}}